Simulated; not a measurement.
{"formula": "K3TlNp2S6", "space_group": "C2/m", "property": "effective masses", "method": {"name": "r²SCAN+rVV10 without spin–orbit coupling or phonons, as the bare bands' conductivity masses, averaged over each edge's carriers at 300 K", "program": "The DFT code and BoltzTraP2 26.3.1", "known_error": "We have no test on magnets or on bands as narrow as its electrons', whose masses depend strongly on the functional, and whose real carriers often hop as small polarons."}, "notes": ["A carrier's mass is the harmonic mean over directions.", "The distance to the next band is the least at one k-point, among the states within 0.1 eV of the edge.", "The masses are averaged over magnetic domains.", "The moments are held in their order, which a real crystal may have lost at 300 K. Another order, even of nearly the same energy, can halve or double a heavy mass.", "Values are capped at 50 mₑ. A heavier mass is only rough, and the interpolation's noise can make it far too light.", "In reality an actinide's 5f bands are much changed by spin–orbit coupling and by correlation, which are left out, so the figures for any edge that is made of them are only a rough guide.", "The remaining notes are on the crystal's structure and ground state.", "A partly filled 5f shell has several states in r²SCAN, and a calculation can end in one that is up to 0.1 eV per atom above the lowest, with another gap and another ranking of the magnetic orders.", "The ground state's moments on neptunium are the spins alone, without the orbital moments that spin–orbit coupling brings. The real moments on neptunium, and their order, may be quite different, or they may vanish.", "r²SCAN puts the filled 5f levels of neptunium too high and the empty ones too low, so the real gap may be much wider than r²SCAN's.", "r²SCAN+rVV10 can choose the wrong magnetic order, or give one to a crystal that really has none."], "caution": "Some of these results are doubtful; see the notes after them.", "structure": {"cell": {"a": 18.527, "b": 4.124, "c": 8.832, "beta": 103.34}, "sites": [["K", "2a", 0, 0, 0], ["K", "4i", 0.3488, 0, 0.6591], ["Tl", "2c", 0, 0, 0.5], ["Np", "4i", 0.3306, 0, 0.1648], ["S", "4i", 0.176, 0, 0.6366], ["S", "4i", 0.1776, 0, 0.0552], ["S", "4i", 0.4717, 0, 0.2323]], "relaxed_in": "r²SCAN+rVV10", "starting_structure": "a calculated one from the Alexandria database"}, "values": {"electron_mass_mₑ": 36, "electron_masses_by_direction_mₑ": {"along b": 19, "at 17° from [101]": 34, "at 23° from [10−1]": "over 50"}, "electron_density_of_states_mass_mₑ": 13, "effective_density_of_conduction_states_at_300_K_per_cm3": 1.1e+21, "distance_to_the_next_conduction_band_of_its_spin_eV": 0.09, "hole_mass_mₑ": 2.1, "hole_masses_by_direction_mₑ": {"along c": 1.1, "along b": 1.9, "normal to the bc plane": 36}, "hole_density_of_states_mass_mₑ": 2.8, "effective_density_of_valence_states_at_300_K_per_cm3": 1.2e+20, "distance_to_the_next_valence_band_of_its_spin_eV": 0.23}, "ground_state": {"method": "r²SCAN+rVV10", "program": "dft", "energy_above_hull_meV_per_atom": 33, "magnetic_order": "antiferromagnetic"}, "notes_on_the_results": {"notes": ["Electrons: 19.4 mₑ along b, 34.5 at 17° from [101] and 270 at 23° from [10−1], with a harmonic mean of 35.6. Their density-of-states mass, with all bands and valleys, is 12.7 mₑ. At the edge's own wavevector, the next band of its spin lies 0.13 eV higher. Among the states within 0.1 eV of the edge, that vertical distance falls to about 0.09 eV.", "The gap of these bands, 0.70 eV, is well under HSE06's, 1.50, so their edges may be other states than the real ones, or have other shapes.", "The magnetic cell is twice as large as the crystal's primitive cell. That folds the bands, so the next band can be the same one, brought from another wavevector."]}, "run_times": {"this_property": ["r²SCAN+rVV10 single point with band energies, 6 runs (24 atoms, 72 k-points, spin-polarised): from 12 min (bands at 1 k-point) to 22 min (bands at 306 k-points) on 16 vCPUs (Intel Xeon), summing to 91 min.", "BoltzTraP2, band interpolation and Boltzmann transport (24 atoms, 16 bands, 576 irreducible k-points): 6 s on 4 vCPUs (AMD EPYC).", "Together these used 24 vCPU-hours."]}}